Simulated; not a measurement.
{"formula": "La3MgCu2", "space_group": "P4/mmm", "property": "Bader charges", "method": {"name": "r²SCAN, with Bader's analysis of the density", "program": "our DFT code", "known_error": "In our tests on over 100 crystals, our DFT code's and VASP's mean charges of an element differed by 0.01 e in the median, and by about 0.3 e at most, in perchlorates, where our DFT code's match a calculation with all the electrons."}, "notes": ["Sites are numbered by element in the order of the structure's list, and are given only where an element's atoms differ by 0.05 e or more.", "A Bader charge is not an oxidation state: in a salt it's usually smaller, and in an alloy it also counts how the atoms share the space.", "Our own script averages the atoms' charges, and gives any maximum of the density on a bond between two like atoms of a non-metal or metalloid to those atoms.", "Electrons between the atoms, as in an electride, count as an atom's unless the density has a maximum there."], "structure": {"cell": {"a": 3.681, "c": 11.807}, "sites": [["La", "1a", 0, 0, 0], ["La", "2g", 0, 0, 0.3006], ["Mg", "1d", 0.5, 0.5, 0.5], ["Cu", "2h", 0.5, 0.5, 0.1578]], "relaxed_in": "r²SCAN", "starting_structure": "a calculated one from the Alexandria database"}, "values": {"mean_charges_e": {"La": 1.02, "Mg": -0.44, "Cu": -1.31}, "charges_of_unlike_sites_e": {"La1": 1.22, "La2": 0.92}, "mean_basin_volumes_Å3": {"La": 26.8, "Mg": 29.1, "Cu": 25.3}}, "ground_state": {"method": "r²SCAN", "program": "our DFT code", "energy_above_hull_meV_per_atom": 42, "magnetic_order": "none"}, "run_times": {"this_property": ["Our DFT code, r²SCAN single point with Bader charges (6 atoms, 588 k-points): 18 s on 4 vCPUs (AMD EPYC)."]}}